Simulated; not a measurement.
{"material": "amorphous Zr₇₅Mo₂₅", "nominal_atomic_percent": {"Mo": 25.0, "Zr": 75.0}, "how_its_cells_were_made": "The learned potential PET-MAD-S 1.6 cooled 6 melts of about 100 atoms (starting temperature 1800 to 2000 K) at 14 to 16 K/ps, with its pressure corrected to DFT's, to 45% of their starting temperature, and then to 300 K in a few ps. VASP, in r²SCAN at one k-point, without spin, then relaxed each glass's atoms and volume at 0 K. So fast a quench leaves more disorder than a real glass has, and the composition may really crystallise or unmix.", "cell": "Number 5 of 6. One cell's values scatter about the glass's.", "atoms_in_the_cell": {"Mo": 25, "Zr": 75}, "structure": {"method": "A learned potential's quench, relaxed in r²SCAN by VASP.", "cubic_cell_side_angstrom": 12.871, "positions_angstrom": {"Mo": [[3.83, 10.97, 3.92], [0.5, 0.0, 7.72], [12.28, 4.47, 11.32], [3.14, 5.35, 0.95], [8.25, 12.03, 11.44], [11.31, 12.74, 2.05], [4.42, 1.99, 11.2], [8.93, 1.64, 11.03], [9.31, 10.56, 6.77], [6.03, 4.63, 6.71], [2.51, 11.21, 8.42], [5.25, 12.03, 7.68], [7.57, 3.08, 2.49], [5.05, 6.35, 5.12], [12.4, 2.16, 3.42], [11.91, 10.03, 11.19], [9.57, 10.17, 10.22], [2.57, 7.89, 1.19], [11.99, 10.19, 3.08], [0.74, 1.29, 5.63], [3.03, 7.12, 10.37], [7.13, 6.19, 12.13], [8.37, 5.44, 7.74], [11.23, 5.9, 0.47], [7.16, 0.98, 3.77]], "Zr": [[10.07, 7.74, 2.7], [4.63, 9.21, 9.31], [10.26, 12.65, 8.91], [8.84, 2.68, 8.37], [1.15, 10.45, 5.95], [11.62, 2.24, 10.22], [3.18, 3.77, 6.21], [7.54, 5.92, 4.02], [5.93, 0.42, 12.8], [4.51, 11.57, 10.84], [0.41, 11.09, 0.75], [1.72, 8.65, 8.58], [8.24, 3.41, 5.44], [12.72, 6.97, 3.71], [4.61, 0.48, 2.88], [4.87, 8.42, 3.2], [2.85, 5.71, 3.53], [8.75, 5.22, 1.14], [11.09, 9.22, 5.35], [0.79, 12.46, 10.47], [8.64, 0.43, 1.09], [10.07, 6.21, 5.64], [1.15, 6.27, 12.11], [12.06, 10.33, 8.35], [7.45, 8.22, 1.5], [0.39, 4.51, 1.65], [5.79, 1.79, 6.64], [0.86, 2.69, 8.21], [3.96, 3.55, 8.95], [7.12, 3.16, 12.46], [9.83, 10.39, 0.69], [6.56, 0.82, 9.59], [9.49, 4.75, 10.89], [2.82, 0.2, 0.02], [4.55, 5.06, 11.49], [2.34, 7.15, 5.86], [8.44, 0.23, 6.45], [0.31, 4.5, 5.35], [6.7, 4.07, 9.56], [0.41, 1.41, 0.73], [7.28, 10.6, 8.5], [12.03, 7.45, 10.2], [4.11, 2.85, 0.98], [4.19, 9.61, 6.32], [3.29, 0.77, 8.83], [11.19, 4.92, 8.26], [9.59, 8.05, 8.23], [11.47, 12.25, 5.52], [7.02, 9.72, 11.68], [2.17, 2.55, 3.35], [12.48, 7.35, 7.14], [5.7, 5.61, 1.64], [4.33, 6.37, 8.12], [12.45, 8.31, 0.84], [4.76, 8.01, 12.49], [9.8, 1.47, 3.72], [1.38, 5.41, 8.94], [1.78, 9.22, 3.36], [9.55, 7.79, 11.99], [5.23, 3.51, 3.97], [6.63, 11.05, 1.83], [6.77, 7.71, 6.86], [3.71, 10.52, 1.1], [11.16, 2.36, 6.45], [1.89, 3.12, 11.41], [11.05, 12.64, 11.95], [6.36, 11.48, 5.05], [10.6, 2.79, 0.58], [1.25, 12.42, 3.32], [3.27, 0.05, 5.76], [7.89, 8.87, 4.56], [10.64, 4.42, 3.43], [1.93, 9.48, 11.48], [9.23, 11.28, 3.58], [6.88, 7.2, 9.85]]}}, "density": {"method": "The volume that VASP's r²SCAN gave after the learned potential's quench.", "known_error": "Against 31 measured amorphous metals it was 3% high on average, and its root-mean-square error in a change was 9%.", "g_per_cm3": 7.2}, "resistivity": {"method": "Calculated by the Kubo–Greenwood formula, in r²SCAN without spin, by our plane-wave PAW DFT code, at 500 eV on a shifted 3×3×3 mesh. The formula's delta function is broadened to a half-width of 0.1 eV at 1/e of its height. The conductivity is averaged over the axes. The structure is VASP's relaxed one, with no thermal motion, so the temperature enters only by the Fermi function. Spin–orbit coupling, localisation beyond the cell, and a real sample's impurities, voids and surfaces are left out.", "known_error": "It narrowly missed our bar on 93 measured amorphous metals with under 40% of Mn, Fe and Co. It was about 10% low on average, and the root-mean-square error of the logarithm was 26% (32% among films), against 53% for one constant. By a split made afterwards, the 71 that are based on transition metals give 21% against 28%, with 83% of clearly different pairs in the right order, where our bar is 85%. All ten that measure over 300 µΩ cm came out at 0.4 to 0.7 of that. Only one of the 93 held nitrogen, and none was a boride or phosphide of an early transition metal.", "at_300_k_microohm_cm": 135.0, "at_other_broadenings_microohm_cm": {"0.05 eV": 136.0, "0.2 eV": 135.0, "0.4 eV": 131.0}, "notes_on_the_results": {"cautions": ["Among the checked alloys that were calculated at 100 to 200 µΩ cm, one constant did as well as this method (22%), so a small difference from another such alloy may not be real."]}}, "density_of_states": {"method": "Our sums over the same levels, in r²SCAN without spin, by our plane-wave PAW DFT code, each broadened by exp(−x²/s²) with s = 0.15 eV, and counting both spins.", "known_error": "It wasn't checked against measurements. A measured Sommerfeld coefficient is larger than the bare one, by the electrons' coupling to vibrations and spins.", "at_the_fermi_level_per_ev_and_atom": 1.1}, "run_times": ["r²SCAN ground state and Kubo–Greenwood sums in our DFT code (100 atoms): 384 s on 16 vCPUs (AMD EPYC)."]}